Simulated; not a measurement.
{"defect": "Hf in place of Al", "place": "2.3 Å from the electrode's outer plane at interface 1", "stack": "amorphous Al₂O₃ between Mo(110) electrodes with 6.2 more O per nm²", "series": ["Hf in place of the oxide's cation, in a stack of amorphous Al₂O₃ between Mo(110) electrodes with 6.2 more O per nm², by its depth", "Impurities in place of the oxide's cation at interface 1, in a stack of amorphous Al₂O₃ between Mo(110) electrodes with 6.2 more O per nm², by the element", "Hf in place of the oxide's cation at the interface, for amorphous Al₂O₃ between electrodes, by the electrode"], "model": "The clean cell has 259 atoms and an area of 112 Å², with sides of 10.3 and 10.9 Å. It repeats the electrode and the oxide with no vacuum, so it's a shorted capacitor with two interfaces, whose outer planes of metal are 19.3 Å apart. The electrode is 5 atomic planes of bcc Mo(110). It has r²SCAN's lattice. The oxide has 7 O atoms beyond its formula for each interface. So thin a glass lies partly in layers along the electrodes. The learned potential PET-MAD melted the oxide and cooled it over 19 ps to its bulk's density, with springs that kept the electrode whole and the layers from mixing. r²SCAN took one of 3 such stacks, in which less space charge was frozen than in the lowest, tried 14 local disturbances on it (none of the last round lowered it by over 0.06 eV), and relaxed its atoms and period. It is one model, and a real interface has many structures. A barrier comes from a straight line through the oxide's inner potentials, extended towards the metal, though in a glass they can bend. ", "method": "Plane-wave PAW DFT, with waves that fade out about a cutoff of 510 eV and end at 561, a shifted 2×2×1 k-mesh and 0.2 eV of Gaussian smearing, extrapolated to none. The meta-GGA r²SCAN relaxed all the atoms. The screened hybrid HSE06, the meta-GGA LAK and the GGA PBEsol are single points on its structures. Each functional's last run had a search for lower electronic states, and a free spin unless a note says otherwise. A hybrid gives the oxide the widest gap of these, and is the least suited to the metal. The learned potential PET-MAD relaxed 13 starts at this site. r²SCAN relaxed 3 of the resulting forms. Before r²SCAN's lowest form was chosen, another learned potential relaxed 64 distortions of the best so far, and r²SCAN relaxed 3 of the new forms that it gave. The lattice is the clean stack's. Every formation energy includes r²SCAN's step to a 4×4×1 mesh, which is +0.02 eV. The oxide's band edges are its bulk's in the same functional, lined up by the potential at its inner atoms. A glass's lie in the tails of its bands. The cell is neutral, so any charge on the defect comes from the electrodes, whose Fermi level sets it. Every value is for this cell's 8.9 × 10¹³ defects per cm², with no correction to a lone defect. Inside the oxide that density favours smaller charges, lowers a positive defect's levels and raises a negative one's. No value has vibrations or temperature.", "known_errors": "Against 10 measured barriers for electrons, in stacks with stoichiometric interfaces, HSE06 was 1.34 eV off on average (42% of their size), mostly too low. That failed our check, as it did no better between like cases than predicting no change. Against 8 measured barriers for electrons, in stacks with oxidised interfaces, HSE06 was 0.80 eV off on average (25% of their size), mostly too low. That failed our check, as it did no better between like cases than predicting no change. A defect's shift of the barrier had the measured sign in 9 of 9 cases in HSE06, as a median over sites, though 7 of those medians were under 0.1 eV. No formation energy or size of a shift was checked. Where this model's barriers differ from a real gate's, a defect inside the oxide can take another charge there, and its energy differs by about its charge times that. In r²SCAN, doubling the cell's area (at one k-point) lowered the formation energies of charged defects inside the oxide by 0.07 to 0.21 eV in HfO₂ (four cases, averaging 3.5% of their mean size) and by 0.4 to 0.5 eV in SiO₂ (three, 23%). It moved two in amorphous Al₂O₃ by −0.1 and +0.7 eV, the second of which had rebuilt the small cell's glass, and two at an interface by up to 0.06 eV. A harder search, from other random starts, agreed within 0.02 eV in 22 of 23 sampled cases, and lowered one O vacancy in a glass by 1.4 eV (23%). Both used only PET-MAD. Further starts from another learned potential lowered 5 of 50 cases by over 0.1 eV, by a median of 0.4 eV (19%) and up to 4.8, and the method says whether this case had those. No search annealed, so a lower form can still be missed, above all in a glass.", "conventions": "A formation energy exchanges atoms with hcp Hf and fcc Al. A solid element has its r²SCAN structure and no spin, and a hybrid's energy for a metal is a doubtful zero. Edges and peaks count from the Fermi level, and the near atoms' places from the defect, with z rising through the oxide from interface 1 to 2. The barrier runs from the Fermi level to the oxide's conduction edge. The bands' shift fades towards a far electrode because the two are shorted. The barrier's shift follows that of the bands back to the nearer interface, and a positive one raises the electrode's effective work function. A peak is one in the density of Kohn–Sham states on the oxide's atoms near the defect, between −5 and +2.8 eV, and isn't a charge transition level. An orbital of both spins that lay wholly on those atoms would count as two states.", "the_site_in_the_clean_stack_in_r²SCAN": [{"atom": "Al113", "bonds_angstrom": ["O 1.80", "O 1.83", "O 1.84", "O 1.88", "O 2.05"], "bader_charge": 2.56}], "formation_energy_eV": {"HSE06": -0.72, "LAK": -0.44, "r²SCAN": -0.59, "PBEsol": -0.63}, "electron_barrier_of_the_clean_interface_eV": {"HSE06": 1.79, "LAK": 1.5, "r²SCAN": 1.46, "PBEsol": 1.01}, "shift_of_that_barrier_eV": {"HSE06": -0.08, "LAK": -0.08, "r²SCAN": -0.06, "PBEsol": -0.05}, "agreement_of_the_functionals": {"formation_energy": "the same sign in all, with a spread of 0.28 eV, or 47% of its mean size", "shift_of_the_barrier": "the same sign in all, with a spread of 0.03 eV, or 44% of its mean size"}, "relaxed_structure": {"r²SCAN": {"bonds_angstrom": {"Hf260": {"O97": 2.04, "O227": 2.08, "O214": 2.08, "O251": 2.1, "O150": 2.16, "O247": 2.17}}, "broken_bonds_angstrom": {"Mo65–O247": 2.9, "Mo76–O247": 3.29, "O147–Al217": 2.49}, "largest_move_of_a_host_atom_angstrom": {"within 5 Å": 1.0, "beyond": 0.14}, "near_atoms_angstrom": {"Hf260": [0.0, 0.0, 0.0], "O97": [0.38, 1.73, 1.01], "O227": [-1.55, -0.5, 1.3], "O214": [0.82, -1.17, 1.51], "O251": [1.85, 0.03, -1.0], "O150": [-0.38, -1.83, -1.09], "O247": [-1.92, 0.59, -0.81], "Al225": [-2.79, 0.57, 0.75], "Mo67": [1.02, 1.27, -2.5], "Mo71": [-1.47, -0.78, -2.5], "Al222": [-0.81, -1.82, 2.28], "Mo70": [1.34, -1.56, -2.36], "Al226": [2.43, -0.88, 2.18], "O168": [3.01, 0.69, 1.54], "Al142": [2.02, 2.24, 1.7], "Mo80": [-1.7, 2.01, -2.34], "O147": [-2.55, 2.26, 1.2]}}}, "other_minima_without_the_electronic_search": {"r²SCAN": [{"eV_higher": 0.04, "bonded_to": "five O and one Mo"}, {"eV_higher": 0.27, "bonded_to": "six O"}, {"eV_higher": 0.62, "bonded_to": "six O"}, {"eV_higher": 1.22, "bonded_to": "six O"}]}, "electrons": {"HSE06": {"oxide_edges_nearest_the_defect_in_the_clean_stack_eV": {"valence": -3.65, "conduction": 1.79}, "those_edges_as_the_layer_of_defects_shifts_them_eV": {"valence": -3.73, "conduction": 1.71}, "peaks_that_it_adds_in_that_gap": "none found", "bader_electrons_gained_by_the_electrode": 0.47, "bader_charges": {"Hf260": 2.6, "O97": -1.62, "O227": -1.6, "O214": -1.59, "O251": -1.26, "O150": -1.26, "O247": -1.48}, "their_changes_from_the_clean_stack": {"O97": 0.11, "O227": 0.11, "O214": 0.11, "O251": 0.11, "O150": 0.05, "O247": -0.04}, "spin_on_the_near_atoms_muB": 0.0, "shift_of_the_oxide's_bands_eV_by_distance_from_that_interface": {"4 Å": -0.07, "7 Å": -0.06, "10 Å": -0.05, "13 Å": -0.03, "16 Å": -0.03}}, "LAK": {"oxide_edges_nearest_the_defect_in_the_clean_stack_eV": {"valence": -2.98, "conduction": 1.5}, "those_edges_as_the_layer_of_defects_shifts_them_eV": {"valence": -3.05, "conduction": 1.43}, "peaks_that_it_adds_in_that_gap": "none found", "bader_electrons_gained_by_the_electrode": 0.46, "bader_charges": {"Hf260": 2.62, "O97": -1.62, "O227": -1.61, "O214": -1.61, "O251": -1.28, "O150": -1.27, "O247": -1.48}, "their_changes_from_the_clean_stack": {"O97": 0.11, "O227": 0.11, "O214": 0.12, "O251": 0.11, "O150": 0.05, "O247": -0.03}, "spin_on_the_near_atoms_muB": 0.0, "shift_of_the_oxide's_bands_eV_by_distance_from_that_interface": {"4 Å": -0.07, "7 Å": -0.06, "10 Å": -0.05, "13 Å": -0.04, "16 Å": -0.03}}, "r²SCAN": {"oxide_edges_nearest_the_defect_in_the_clean_stack_eV": {"valence": -2.92, "conduction": 1.46}, "those_edges_as_the_layer_of_defects_shifts_them_eV": {"valence": -2.97, "conduction": 1.4}, "peaks_that_it_adds_in_that_gap": "none found", "bader_electrons_gained_by_the_electrode": 0.45, "bader_charges": {"Hf260": 2.55, "O97": -1.61, "O227": -1.59, "O214": -1.59, "O251": -1.24, "O150": -1.24, "O247": -1.46}, "their_changes_from_the_clean_stack": {"O97": 0.12, "O227": 0.12, "O214": 0.12, "O251": 0.11, "O150": 0.05, "O247": -0.04}, "spin_on_the_near_atoms_muB": 0.0, "shift_of_the_oxide's_bands_eV_by_distance_from_that_interface": {"4 Å": -0.06, "7 Å": -0.05, "10 Å": -0.04, "13 Å": -0.03, "16 Å": -0.03}}, "PBEsol": {"oxide_edges_nearest_the_defect_in_the_clean_stack_eV": {"valence": -2.6, "conduction": 1.01}, "those_edges_as_the_layer_of_defects_shifts_them_eV": {"valence": -2.66, "conduction": 0.96}, "peaks_that_it_adds_in_that_gap": "none found", "bader_electrons_gained_by_the_electrode": 0.43, "bader_charges": {"Hf260": 2.43, "O97": -1.57, "O227": -1.55, "O214": -1.55, "O251": -1.18, "O150": -1.18, "O247": -1.41}, "their_changes_from_the_clean_stack": {"O97": 0.13, "O227": 0.12, "O214": 0.13, "O251": 0.12, "O150": 0.06, "O247": -0.04}, "spin_on_the_near_atoms_muB": 0.0, "shift_of_the_oxide's_bands_eV_by_distance_from_that_interface": {"4 Å": -0.05, "7 Å": -0.04, "10 Å": -0.04, "13 Å": -0.02, "16 Å": -0.02}}}, "run_times": ["search of the defect's forms with the learned potential PET-MAD (259 atoms): 227 s on 16 vCPUs (Intel Xeon).", "relaxation with r²SCAN, 7 runs (259 atoms): 69 to 405 s each on 16 vCPUs (AMD EPYC, AMD EPYC 9755, Intel Xeon, Intel Xeon 6975P-C).", "single point with r²SCAN, 4 runs (259 atoms): 315 to 1,168 s each on 16 vCPUs (AMD EPYC, Intel Xeon).", "relaxations with a learned potential, and not DFT (259 atoms): 14 s on one shared H100.", "single point with HSE06 (259 atoms): 155 s on one H200.", "run in the DFT code that needed a larger machine (259 atoms): 3,666 s on 32 vCPUs (Intel Xeon).", "single point with HSE06 (259 atoms): 155 s on one H100.", "single point with LAK, 2 runs (259 atoms): 894 to 1,246 s each on 16 vCPUs (AMD EPYC, Intel Xeon).", "single point with PBEsol, 2 runs (259 atoms): 379 to 496 s each on 16 vCPUs (AMD EPYC)."]}